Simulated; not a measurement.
{"material": "amorphous Zr₄₁Be₂₃Ti₁₄Cu₁₂Ni₁₀", "nominal_atomic_percent": {"Be": 23.0, "Cu": 12.0, "Ni": 10.0, "Ti": 14.0, "Zr": 41.0}, "how_its_cells_were_made": "The learned potential PET-MAD-S 1.6 cooled 6 melts of about 100 atoms (starting temperature 3200 to 3700 K) at 87 to 100 K/ps, with its pressure corrected to DFT's, to 45% of their starting temperature, and then to 300 K in a few ps. VASP, in r²SCAN at one k-point, without spin, then relaxed each glass's atoms and volume at 0 K. So fast a quench leaves more disorder than a real glass has, and the composition may really crystallise or unmix.", "cell": "Number 5 of 6. One cell's values scatter about the glass's.", "atoms_in_the_cell": {"Be": 23, "Cu": 12, "Ni": 10, "Ti": 14, "Zr": 41}, "structure": {"method": "A learned potential's quench, relaxed in r²SCAN by VASP.", "cubic_cell_side_angstrom": 11.79, "positions_angstrom": {"Be": [[5.14, 3.06, 4.29], [6.68, 8.66, 6.19], [4.33, 0.86, 10.1], [7.17, 2.41, 2.61], [7.67, 10.76, 9.09], [3.48, 2.13, 3.52], [1.12, 9.81, 9.27], [3.75, 0.23, 8.11], [11.02, 1.46, 3.08], [11.72, 11.54, 8.76], [11.3, 7.99, 4.7], [8.97, 4.58, 4.97], [0.12, 5.99, 0.42], [1.0, 5.12, 2.36], [8.5, 6.94, 4.32], [7.83, 11.22, 11.18], [0.93, 1.02, 1.96], [1.8, 3.03, 2.5], [5.09, 1.88, 8.29], [9.55, 1.88, 8.37], [7.15, 10.46, 6.96], [2.95, 11.46, 4.26], [3.27, 11.26, 11.69]], "Cu": [[7.51, 8.96, 10.73], [3.26, 0.55, 2.04], [2.55, 8.45, 7.76], [9.43, 2.49, 6.06], [1.48, 1.34, 4.15], [7.35, 2.97, 4.9], [11.64, 8.99, 0.44], [9.55, 10.25, 0.29], [4.38, 10.14, 2.95], [0.64, 6.94, 7.06], [10.33, 6.21, 5.59], [5.73, 11.5, 8.26]], "Ni": [[8.24, 8.8, 8.0], [9.62, 0.25, 10.03], [10.87, 11.3, 2.05], [2.1, 0.16, 9.68], [9.22, 3.15, 3.0], [5.51, 5.89, 8.31], [1.12, 4.28, 10.31], [7.34, 10.43, 4.78], [5.77, 10.9, 10.56], [9.28, 2.86, 10.54]], "Ti": [[2.28, 8.57, 11.72], [3.54, 4.77, 3.26], [4.03, 1.34, 5.98], [4.95, 3.2, 1.65], [7.47, 7.24, 1.37], [10.43, 4.92, 10.27], [3.6, 10.02, 9.54], [5.94, 8.73, 8.49], [9.06, 8.95, 5.7], [1.9, 10.2, 2.11], [0.75, 7.61, 2.37], [11.56, 9.26, 7.07], [6.93, 1.2, 6.61], [5.35, 5.71, 0.93]], "Zr": [[2.48, 2.44, 8.54], [7.21, 1.6, 9.75], [7.34, 6.29, 6.51], [2.33, 3.59, 5.76], [5.66, 0.54, 3.8], [10.13, 9.58, 9.64], [2.61, 5.27, 0.29], [3.54, 7.52, 2.41], [11.59, 2.12, 9.9], [4.34, 6.94, 6.09], [2.52, 2.14, 11.78], [0.61, 7.23, 9.84], [11.55, 4.28, 7.45], [7.39, 10.34, 1.9], [6.24, 8.2, 3.75], [10.15, 5.85, 2.67], [9.13, 1.19, 0.9], [11.61, 10.84, 4.44], [11.37, 3.36, 1.01], [5.69, 0.79, 0.72], [7.33, 6.22, 10.05], [11.5, 3.68, 4.26], [5.1, 9.16, 0.43], [6.68, 5.1, 3.41], [8.81, 0.61, 4.14], [4.65, 10.24, 6.0], [8.22, 3.98, 8.0], [4.32, 7.06, 10.22], [0.0, 1.51, 6.48], [5.19, 3.91, 6.81], [2.6, 5.43, 8.37], [9.55, 11.42, 7.19], [9.69, 7.32, 11.69], [9.82, 6.79, 8.2], [4.92, 3.86, 10.31], [7.91, 4.18, 0.62], [1.44, 6.11, 4.81], [1.82, 11.15, 6.91], [2.12, 8.85, 4.82], [9.8, 8.9, 2.72], [0.44, 11.4, 11.53]]}}, "density": {"method": "The volume that VASP's r²SCAN gave after the learned potential's quench.", "known_error": "Against 31 measured amorphous metals it was 3% high on average, and its root-mean-square error in a change was 9%.", "g_per_cm3": 6.05}, "resistivity": {"method": "Calculated by the Kubo–Greenwood formula, in r²SCAN without spin, by our plane-wave PAW DFT code, at 500 eV on a shifted 3×3×3 mesh. The formula's delta function is broadened to a half-width of 0.1 eV at 1/e of its height. The conductivity is averaged over the axes. The structure is VASP's relaxed one, with no thermal motion, so the temperature enters only by the Fermi function. Spin–orbit coupling, localisation beyond the cell, and a real sample's impurities, voids and surfaces are left out.", "known_error": "It narrowly missed our bar on 93 measured amorphous metals with under 40% of Mn, Fe and Co. It was about 10% low on average, and the root-mean-square error of the logarithm was 26% (32% among films), against 53% for one constant. By a split made afterwards, the 71 that are based on transition metals give 21% against 28%, with 83% of clearly different pairs in the right order, where our bar is 85%. All ten that measure over 300 µΩ cm came out at 0.4 to 0.7 of that. Only one of the 93 held nitrogen, and none was a boride or phosphide of an early transition metal.", "cautions": ["Some of these results are doubtful; see the notes after them."], "at_300_k_microohm_cm": 179.0, "at_other_broadenings_microohm_cm": {"0.05 eV": 183.0, "0.2 eV": 172.0, "0.4 eV": 167.0}, "notes_on_the_results": {"cautions": ["In this cell, the program found no broadening at which the conductivity is level at 300 K.", "Among the checked alloys that were calculated at 100 to 200 µΩ cm, one constant did as well as this method (22%), so a small difference from another such alloy may not be real."]}}, "density_of_states": {"method": "Our sums over the same levels, in r²SCAN without spin, by our plane-wave PAW DFT code, each broadened by exp(−x²/s²) with s = 0.15 eV, and counting both spins.", "known_error": "It wasn't checked against measurements. A measured Sommerfeld coefficient is larger than the bare one, by the electrons' coupling to vibrations and spins.", "at_the_fermi_level_per_ev_and_atom": 0.83}, "run_times": ["r²SCAN ground state and Kubo–Greenwood sums in our DFT code (100 atoms): 277 s on 16 vCPUs (AMD EPYC)."]}